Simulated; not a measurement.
{"formula": "CaRhIO6", "space_group": "P-31c", "property": "refractive index and optical absorption", "method": {"name": "r²SCAN by independent particles, moved to HSE06's gap, without excitons, local fields, phonons or spin–orbit coupling", "program": "dft", "known_error": "In our tests on 54 crystals with direct gaps over 1.2 eV, it missed the refractive index measured below the gap by 3% on average, while Abbe numbers were about a quarter too high, and absorption near the edge was often only half the measured."}, "notes": ["If p, d or f levels of I form a band edge, spin–orbit coupling mixes them, which can brighten a weak or forbidden transition, though not one that parity forbids.", "If this gap lies between the filled and the empty d levels of Rh, excitations within that shell can absorb light far below it.", "The onsets share the error of HSE06's gap. In our tests on 13 compounds of Ru, Rh or Os without moments, to which it gave under 2.3 eV, HSE06's gap was always wider than the measured one, by 0.35 eV on average.", "The remaining notes are on the crystal's structure and ground state.", "In our tests on compounds of Rh, Ir, Pd, Pt or Au with oxygen or a halogen, the gap in r²SCAN was typically 30 to 50% narrower than HSE06's, which may itself be too wide."], "structure": {"cell": {"a": 5.179, "c": 9.995}, "sites": [["Ca", "2b", 0, 0, 0], ["Rh", "2c", "1/3", "2/3", 0.25], ["I", "2d", "2/3", "1/3", 0.25], ["O", "12i", 0.0169, 0.3721, 0.6436]], "relaxed_in": "r²SCAN", "starting_structure": "a calculated one from the Alexandria database"}, "values": {"refractive_index_at_long_wavelengths": 2.09, "electronic_permittivity": 4.37, "refractive_index_at_589_nm": 2.17, "refractive_index_at_589_nm_by_polarisation": {"across c": 2.27, "along c": 1.95}, "birefringence_at_long_wavelengths": 0.256, "birefringence_at_589_nm": 0.314, "abbe_number": 17, "onset_of_direct_absorption_at_1_per_μm_eV": 3.69, "onset_above_band_gap_eV": 0.24, "onset_of_direct_absorption_at_10_per_μm_eV": 3.73, "direct_absorption_at_589_nm_per_μm": 0, "efficiency_of_an_ideal_solar_cell_0.5_μm_thick_by_direct_absorption_percent": 0.6}, "ground_state": {"method": "r²SCAN", "program": "dft", "energy_above_hull_meV_per_atom": 0, "magnetic_order": "none"}, "notes_on_the_results": {"notes": ["Every transition is moved up by 1.34 eV, which makes the least direct gap 3.69 eV, as in HSE06. The band gap in HSE06 is 3.44 eV, and without phonons nothing is absorbed between the two.", "The transition across r²SCAN's least direct gap, at Γ, is weak: its Kane energy 2|p|²/m is 0.03 eV, as a mean over polarisations (0.04 across c and 0.00 along c). That is summed over the 2 transitions within about 0.03 eV of the lowest. The first transition at that point whose mean Kane energy is 1 eV or more lies 2.69 eV higher. But absorption is strong just above that gap, so the transition across the least direct gap doesn't describe the edge.", "The polarisations' onsets lie close together: their spread, from where one reaches 1 per μm to where all do, is 0.08 eV.", "Up to 11 eV, the mean ε₂, smoothed by 0.1 eV, has peaks of 4.1 at 4.0 eV, 5.8 at 6.8 eV, 5.7 at 7.4 eV and 2.2 at 9.7 eV."]}, "run_times": {"this_property": ["HSE06 single point with band energies (18 atoms, 48 k-points, bands at 6 k-points): 33 s on 16 vCPUs (Intel Xeon).", "r²SCAN single point with independent-particle optics (18 atoms, 75 k-points, 152 bands, k·p interpolation between the k-points): 61 s on 4 vCPUs (Intel Xeon).", "r²SCAN single point with independent-particle optics (18 atoms, 75 k-points, 1 k-point for the optics, 46 empty bands): 20 s on 4 vCPUs (Intel Xeon).", "Together these used 14 vCPU-minutes."]}}